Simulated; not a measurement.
{"formula": "Ba2MgNpO6", "space_group": "Fm-3m", "property": "relaxed structure and formation energy", "method": {"name": "r²SCAN", "program": "dft", "known_error": "On compounds of Pa to Cm in our tests, with or without rVV10, it missed over 50 measured formation enthalpies by 0.07 to 0.08 eV per atom and 147 volumes by 2.2% on average."}, "notes": ["A learned potential took the relaxation's first steps, and DFT finished it. No distortion of lower symmetry was looked for, except any that an order of spins or orbitals brings, so the crystal may be unstable against one.", "The values with spin–orbit coupling rest on a further run, with no atom moved and the spins started along c. All the others leave it out. With Pa to Cm we haven't tested the coupling's effect on the formation energy against measurement, and it can differ much between functionals and between programs.", "The hull is built from a list of measured and predicted phases of these elements, in the same method. Most of those were relaxed by a learned potential and then loosely by DFT, which in a few left the potential's cell as it was.", "In our tests the cohesive energies of Th to Cm missed by up to 1 eV per atom.", "The formation energy is relative to bcc Ba, hcp Mg, α-Np and O₂ molecules.", "Our list of phases has no other structure of this formula, so none was compared.", "A partly filled 5f shell has several states in r²SCAN, and a calculation can end in one that is up to 0.1 eV per atom above the lowest, with another gap and another ranking of the magnetic orders.", "The moments on neptunium are the spins alone, without the orbital moment, which opposes the spin and is usually as large or larger. The real moments on neptunium, and their order, may be quite different, or they may vanish.", "Neptunium has no stable isotope, so this crystal is radioactive.", "Its gap is called direct or indirect in the zone of the magnetic cell, which is twice as large as the crystal's primitive cell and folds its bands. r²SCAN puts the filled 5f levels of neptunium too high and the empty ones too low, so the real gap may be much wider than r²SCAN's, as it was by 1.5 to 2 eV in our tests of three dioxides.", "With spin–orbit coupling a gap in r²SCAN is usually too narrow, so it needn't be nearer the real one than the gap without.", "r²SCAN can choose the wrong magnetic order, or give one to a crystal that really has none."], "values": {"formation_energy_eV_per_atom": -3.228, "energy_above_hull_meV_per_atom": 0, "cohesive_energy_eV_per_atom": 5.95, "band_gap_eV": 2.34, "gap_is_direct": true, "least_direct_gap_eV": 2.34, "density_g_per_cm3": 7.2, "volume_Å3_per_atom": 14.58, "magnetic_order": "antiferromagnetic", "kind_of_order_is_decided_in_this_method": true, "net_moment_μB_per_formula_unit": 0.0, "formation_energy_with_spin_orbit_eV_per_atom": -3.259, "band_gap_with_spin_orbit_eV": 1.95, "dimensions_of_bonding": 3, "is_polar": false, "nearest_neighbours_Å": {"Np–O": 2.07, "Mg–O": 2.11, "Ba–O": 2.95}, "neighbours": {"Ba": "12 O at 2.95 Å [BaO₁₂ cuboctahedron]", "Mg": "6 O at 2.11 Å [MgO₆ octahedron]", "Np": "6 O at 2.07 Å [NpO₆ octahedron]", "O": "1 Np at 2.07 Å, 1 Mg at 2.11 Å and 4 Ba at 2.95 Å"}, "shortest_distances_of_other_pairs_Å": {"Ba–Mg": 3.62, "Ba–Np": 3.62}, "lowest_mixture_of_other_formulas": [{"formula": "Ba2NpO5", "space_group": "C2/c", "share_of_atoms": 0.8, "formation_energy_eV_per_atom": -3.254, "structure_is_from": "Alexandria"}, {"formula": "MgO", "space_group": "Fm-3m", "share_of_atoms": 0.2, "formation_energy_eV_per_atom": -2.973, "structure_is_from": "the Materials Project"}], "energy_above_that_mixture_meV_per_atom": -31}, "measured": ["Measured: formation enthalpy -3096.9 kJ/mol (298.15 K).", "Measured: formation enthalpy -3096.9 kJ/mol, or -3.2097 eV/atom (298.15 K)."], "structure": {"cell": {"a": 8.355}, "sites": [["Ba", "8c", 0.25, 0.25, 0.25], ["Mg", "4a", 0, 0, 0], ["Np", "4b", 0.5, 0.5, 0.5], ["O", "24e", 0.2528, 0, 0]], "relaxed_in": "r²SCAN", "before_relaxation": {"source": "a calculated one from the Alexandria database", "space_group": "Fm-3m", "cell": {"a": 8.443}, "sites": [["Ba", "8c", 0.25, 0.25, 0.25], ["Mg", "4a", 0, 0, 0], ["Np", "4b", 0.5, 0.5, 0.5], ["O", "24e", 0.2535, 0, 0]]}}, "notes_on_the_results": {"notes": ["The lowest orders that were compared lie within 1 meV per magnetic atom of each other, so in this method the crystal would order only below about 10 K, if at all, unless other pairs of spins couple more strongly.", "Through its 12 O, Ba shares faces with 6 Ba, 4 Mg and 4 Np, and corners with 12 Ba. Through its 6 O, Mg shares faces with 8 Ba, and corners with 6 Np. Through its 6 O, Np shares faces with 8 Ba, and corners with 6 Mg.", "The relaxed crystal is itself among the listed phases, one built by analogy with a form of Ba₂MgUO₆."]}, "run_times": {"relaxation_and_ground_state": ["The learned potential PET-OMat, first guess at the structure, which DFT may not use (10 atoms): 6 s on 4 vCPUs (Intel Xeon).", "r²SCAN single point, 8 runs: from 5 s (10 atoms, 4×4×4 k-mesh, light settings) to 28 s (10 atoms, 4×4×4 k-mesh, spin-polarised) on 4 vCPUs, summing to 2.2 min.", "r²SCAN single point, 3 runs (20 atoms, spin-polarised): from 12 s (32 k-points, light settings) to 19 s (216 k-points) on 16 vCPUs, summing to 45 s.", "r²SCAN relaxation (10 atoms, 4×4×4 k-mesh, spin-polarised, 5 steps): 38 s on 4 vCPUs (Intel Xeon).", "r²SCAN single point with band energies, 3 runs (20 atoms, 216 k-points, spin-polarised): from 18 s (bands at 12 k-points) to 72 s (bands at 66 k-points) on 16 vCPUs, summing to 1.9 min.", "r²SCAN single point with band energies (20 atoms, 36 k-points, bands at 11 k-points, spin-polarised): 36 s on 4 vCPUs (Intel Xeon).", "r²SCAN+SOC single point with band energies, 2 runs (20 atoms, 36 k-points): 97 s (bands at 11 k-points) and 2.4 min (with a search for the band edges over many further k-points) on 16 vCPUs.", "Together these used 2.0 vCPU-hours."]}}